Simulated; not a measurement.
{"formula": "Y4Al2O9", "space_group": "P2_1/c", "property": "point defect", "of": {"defect": "Mg on Y's site", "site": ["Y", "4e", 0.3394, 0.1272, 0.9382]}, "method": {"name": "r²SCAN supercell at one k-point, searched from several starting structures in PBEsol, relaxed in VASP, given its energies by single points in our DFT code, corrected for its size, and set against HSE06's band edges", "program": "VASP 6.6.1 for the supercells' structures, with our DFT code for their energies, our DFT code for the band edges and the permittivity, and pydefect 0.10.1 for the correction", "known_error": "Twenty-four acceptors' levels were 0.26 eV from measured ones on average, and mostly too deep, and localised holes were up to 0.8 eV too deep; formation energies were 0.5 eV off for Schottky and Frenkel pairs, nearly all in halides, and a like calculation of neutral oxygen vacancies was 0.8 eV off. All those tests but the oxygen vacancies' had VASP's energies for the supercells, and not our DFT code's. The cells weren't relaxed again in our DFT code, which would usually change the energies only slightly. A capture's relaxation and emission peak are more sensitive to that."}, "notes": ["The remaining notes are on the crystal's structure and ground state.", "The gap in r²SCAN is typically 20 to 30% too narrow, by our tests."], "caution": "Some of these results are doubtful; see the notes after them.", "structure": {"cell": {"a": 7.373, "b": 10.47, "c": 11.136, "beta": 108.53}, "sites": [["Y", "4e", 0.0232, 0.0956, 0.3064], ["Y", "4e", 0.1624, 0.621, 0.5845], ["Y", "4e", 0.3394, 0.1272, 0.9382], ["Y", "4e", 0.476, 0.6098, 0.2146], ["Al", "4e", 0.217, 0.1798, 0.6277], ["Al", "4e", 0.3459, 0.6777, 0.886], ["O", "4e", 0.0738, 0.2349, 0.4807], ["O", "4e", 0.0777, 0.506, 0.3932], ["O", "4e", 0.2115, 0.0171, 0.653], ["O", "4e", 0.2107, 0.7366, 0.2526], ["O", "4e", 0.2309, 0.2387, 0.2687], ["O", "4e", 0.304, 0.5185, 0.8389], ["O", "4e", 0.3628, 0.731, 0.0378], ["O", "4e", 0.4334, 0.2391, 0.6163], ["O", "4e", 0.436, 0.5074, 0.608]], "relaxed_in": "r²SCAN", "starting_structure": "a measured one from the Crystallography Open Database"}, "values": {"host_band_gap_eV": 6.04, "stable_charges": null, "transition_levels": [{"charges": "+2/0", "above_valence_band_eV": null, "below_conduction_band_eV": null}, {"charges": "0/-1", "above_valence_band_eV": null, "below_conduction_band_eV": null}], "formation_energy_with_fermi_level_at_valence_band_top_eV": {"+2": null, "+1": null, "0": 2.21, "-1": 3.73}, "formation_energy_with_fermi_level_in_mid_gap_eV": 0.71, "growth_for_these_energies": {"favours_the_defect": "most", "chemical_potentials_from_elements_at_0_K_eV": {"Mg": -4.85, "Y": -8.03}, "in_equilibrium_with": ["the phases into which the crystal would decompose, in its place", "O₂ gas at 1000 K and 1 bar", "solid Y₂O₃ from the Materials Project", "solid MgO from the Materials Project"]}, "unpaired_electrons": {"+2": null, "0": 1, "-1": 0}, "capture_of_a_carrier": {"charge_before": 0, "captures": "electron", "zero_phonon_line_eV": 4.51, "relaxation_energy_eV": 1.31, "mean_phonon_energy_meV": 59, "huang_rhys_factor": 22.2, "classical_barrier_to_nonradiative_capture_eV": 1.95, "emission_peak_if_radiative_eV": 3.2, "emission_width_at_300_K_eV": 0.73}}, "ground_state": {"method": "r²SCAN", "program": "our DFT code", "energy_above_hull_meV_per_atom": 20, "magnetic_order": "none"}, "notes_on_the_results": {"notes": ["Charges from +3 to −1 were calculated, in a supercell of 120 atoms whose images lie 11.2 Å apart. There, at one mean-value k-point, away from Γ, VASP relaxed 18 defect structures with PBEsol, and then, with r²SCAN, the best at each charge that the defect held. A relaxation stops, often at its first step in the second functional, once it is predicted to gain under 4 meV more in the first or 8 meV in the second, and that gain is counted. One that runs out of steps may have up to 50 meV left. The size correction (after Kumagai and Oba) uses a static permittivity of 11.9 to 15.7 by axis. Of three sites it is on the one that is lowest at a charge of −1, by 0.06 and 0.10 eV in PBEsol. Its other charges were started only there, and on another site its levels may differ. Of the four sites that Y has, only three were calculated.", "Aligned by the mean electrostatic potential, HSE06's valence-band top lies 0.78 eV below r²SCAN's, and its conduction-band bottom 0.23 eV above r²SCAN's, whose gap is 5.03 eV with the supercell's settings. Unless it is said below, a deep level stays put while those edges move, so its depth changes by that edge's shift.", "The formation energies and levels are from single points in our DFT code with r²SCAN, at the same k-point, on the structures that VASP relaxed: the perfect cell's and the defect's at charges of +3, +2, +1, 0 and −1, and also as the trapped hole distorts it. The elements' energies are our DFT code's too, as the chemical potentials are. The structures, the spins, the orbitals that decide which states count and the relaxation that follows a capture are VASP's. So are r²SCAN's own gap and band edges above, and the energy by which the perfect crystal traps a carrier, which therefore compares only roughly with the energies here.", "The level (+2/0) isn't settled, since if the localised hole comes out too deep, it comes out too near the valence band. At the level (0/−1) the hole is localised on a single O (one with 1 Al and 2 Y neighbours). Its energy is taken from the orbital that it empties, in the distorted cell with that orbital filled, since r²SCAN would spread it out, and moves with the valence-band top from r²SCAN to HSE06.", "At a charge of −1, it has 5 O at 2.11 to 2.24 Å, where Y had 7 O at 2.26 to 2.59 Å (of which 2 O are now 3.01 to 3.07 Å away). At a charge of +2, with one unpaired electron and 73% of the atoms' spin on two O, it has 6 O at 1.96 to 2.40 Å, where Y had 7 O at 2.26 to 2.59 Å (of which 1 O is now 3.13 Å away), and lies 0.7 Å off the site, and one O atom has moved 1.1 Å towards the defect's site, and two O have formed a bond of 1.39 Å. At a charge of 0 the defect has the localised hole. 77% of its orbital is on one O. The O's bond to Al, of 1.72 Å, lengthens by 0.06 Å, and its 2 bonds to Y, of 2.22 Å, lengthen by between 0.15 and 0.17 Å.", "These energies put the crystal 20 meV per atom above its competing phases of other formulas, which is within the functional's error, so it is taken as level with them, which narrows the chemical potentials' range or fixes them.", "At a charge of 0 the defect can capture an electron from the conduction-band bottom, which frees 4.51 eV. The atoms then move, by 2.9 amu^½ Å in mass-weighted distance, and give 1.31 eV to phonons, so the emission peaks at 3.20 eV. Of that relaxation, 0.35 eV is the correction for the cell's size, mostly for the ions' polarisation beyond it. The motion and its forces are only those within the cell. By the forces that set off that motion, the phonons' mean energy is 59 meV, and so the Huang–Rhys factor is 22. That makes the band 0.66 eV wide at half its height in the cold, and 0.73 eV at 300 K. The two states' parabolas cross 2.0 eV up, which is the classical barrier to capture without light. Any error in HSE06's gap passes into these energies. Stiff modes rule the phonons' mean energy, so the Huang–Rhys factor is a lower bound. The electron is taken from its band's edge, though by this method it first traps itself in this crystal, by perhaps 0.40 eV, which would lower the zero-phonon line by as much. In our tests in GaN, this method's emission peaks were 0.15 to 0.9 eV too low.", "By this method a hole also traps itself in the perfect crystal, by 0.98 eV, so no more than the rest of its depth binds it to the defect.", "O₂ is taken as no richer than at 1000 K and 1 bar, and all else is at 0 K. With the Fermi level less than 2.31 eV below the conduction-band bottom its energy is below zero, so it would form until it had pushed the Fermi level back.", "Only the nearest neighbours are listed, so longer bonds may be left out. HSE06 often makes so wide a gap too narrow, by a few tenths of an eV or, in the widest, by over 2 eV, so levels may lie further from one edge or both than is given, and one just inside the true gap may be missed. The edges' error also passes into the formation energies of charged states, and of those with a shallow or localised carrier.", "With two or more holes, this defect may have a lower structure than the search found, since two O atoms can then bond, and not every pair was tried. So the values that this is likeliest to change aren't given, and the others are for the structures that were found."]}, "run_times": {"this_property": ["Our DFT code, r²SCAN single point, 8 runs: from 19 s (60 atoms, 12 k-points) to 2.7 min (120 atoms, 1 k-point, spin-polarised) on 4 vCPUs, summing to 8.3 min.", "Our DFT code, HSE06 single point with band energies (60 atoms, 6 k-points, bands at 1 k-point): 3.1 min on 32 vCPUs (AMD EPYC).", "Our DFT code, r²SCAN single point with band energies (60 atoms, 24 k-points, bands at 4 k-points): 19 s on 16 vCPUs (AMD EPYC).", "Our DFT code, r²SCAN single point with band energies (60 atoms, 24 k-points, bands at 12 k-points): 96 s on 4 vCPUs (Intel Xeon).", "Our DFT code, r²SCAN DFPT Γ-point phonons, permittivity and Born charges with their ground state (60 atoms, 12 k-points, further k-points of its own for the field's response): 4.7 min on 16 vCPUs (AMD EPYC).", "pydefect, finite-size charge corrections, 31 runs: 2 to 5 s each on 4 vCPUs, summing to 83 s.", "Its runs, timed or not, include those on the perfect crystal, and any on an element, but not those behind its hull of competing phases."]}}